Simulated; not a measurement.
{"step": "Ni(CH2CHCH2)2* → Ni(CH2CHCH2)(CH2CHCH)* + H*", "covered_by": "CH2CHCH2*, 2 in the cell, or 1.7 a nm²", "face": "NiSi(111)", "about": "Part of a network of reactions for the thermal atomic layer deposition of NiSi on itself. The slab was cut from the crystal at rev-vdW-DF2's lattice (a = 5.156, b = 3.364, c = 5.600 Å), and is 8.2 Å thick, with its lowest 57% of atoms held and Ni and Si outermost. In rev-vdW-DF2 it had the lowest surface energy, by only 1 to 3%, of 39 endings of 9 low-index faces that aren't polar, each in its smallest cell, at chemical potentials midway between those of the film's equilibria with its two neighbouring solids. In rev-vdW-DF2's tests of this slab with Cl, CO and an adatom, a finer k-mesh than the energies' moved an energy of adsorption by up to 0.01 eV (0.8%), a wider cell (where the site was the same) by 0.009 eV (0.7%), and more held layers by 0.03 eV (2.3%), where the percentages are of those energies' mean size.", "method": "Plane-wave PAW DFT in our DFT code. rev-vdW-DF2 made the structures and vibrations, from starts that learned potentials proposed, and r²SCAN+rVV10, optB88-vdW and RPBE are single points on those structures. optB88-vdW is close kin to rev-vdW-DF2, so their agreement shows little. RPBE has no dispersion, so it binds large fragments too weakly, to the slab and to each other. A star marks what is adsorbed. Energies are electronic, with no zero-point energy unless they say so. PET-MAD ran with D3 dispersion. The slab is Ni42Si48, with its lowest 51 atoms held, in a cell of 1.16 nm² by 25 Å, with a dipole correction. Its k-mesh is 2×2 shifted for structures and 3×3 shifted for energies, which are extrapolated from a Gaussian smearing of 0.2 eV. Each energy had a search for lower electronic states. rev-vdW-DF2's also tested for a magnet, and the other methods have spin only where it found one. In a bond or a structure the slab's atoms are marked (s) and the layer's (l), and z is from the slab's highest atom under the layer alone. Atoms count as bonded within 1.22 times the sum of their covalent radii plus 0.1 Å, and hollows of different stacking aren't told apart. Wavenumbers are with the slab held still, so by the reduced mass the stretch of a bond to one of its atoms is too low, by up to about half where that atom is much the lighter. The layer is held still too, so the stretch of a heavy atom's bond to one of its light atoms can be several times too low. The layer's copies are spectators, and whatever the equation names is added to them. Every structure has that same count, which stay whole on the slab but are arranged anew, and its energy is taken against the layer alone, as its own search arranged it, which needn't be the lowest way. What is added can squeeze the spectators into the rest of a small cell, which can cost more than on a wide face at this coverage. Only a metal atom that is added, bare or in a complex, may bond to spectators, and not if one of its ligands is their like. Any other bond to one counts as another species, and so as another step. Whether such a layer would form, or last at a process's temperature, isn't tested here. Each reactant and product is at its lowest found, in a cell of its own with the whole layer. But Ni(CH2CHCH2)2* was sought by landing the free molecule, so a lower form may lie behind a barrier. A path may pass through such a form, and the values still count from the given one.", "the_layer_alone_in_rev-vdW-DF2": {"copies_by_their_bonds": {"C to 1 Si (×3)": 2}}, "search": "The learned potential PET-MAD began 18 scans and 40 guesses with the bonds half made, tried tops in 64 further arrangements of the spectators, and refined the lowest. Another search began from a low pose of Ni(CH2CHCH2)2* that DFT had relaxed. DFT tried only the lowest few paths, and a lower one may exist. Moves between sites, of the spectators too, are taken to be faster than the step.", "known_errors": ["Against 15 barriers of small molecules on Ru, Rh, Ir and NiAl, derived from measurements (three are those of functionals that match molecular beams, one of them RPBE), the mean absolute error was 0.41 eV (46% of the mean size) in rev-vdW-DF2, 0.50 (55%) in r²SCAN+rVV10, 0.35 (39%) in optB88-vdW and 0.16 (18%) in RPBE. On average rev-vdW-DF2 put the 7 from the gas 0.56 eV (77%) too low, the 5 splittings on the surface 0.29 eV (31%) too low and the 3 recombinations 0.28 eV (22%) too high. In rev-vdW-DF2, 29 differences between them of over 0.2 eV (0.87 on average) were 58% off, and 86% had the right sign. So rev-vdW-DF2 missed our pass mark (0.2 eV and 25%, with differences under 50% off and 85% right in sign). RPBE met it. Trends between faces are barely tested. No measured case had a halogen, a precursor or a large ligand, or was on Mo or a silicide.", "In all 26 whole reactions that were checked against tabulated enthalpies (of metal halides, carbonyls and RuO₄), all four methods put the way from the gaseous precursor to the film too far uphill, by a mean 1.6 to 1.9 eV a molecule (47% to 57% of the mean size). Their spread doesn't show this error, and how it's shared among the steps is unknown.", "That check is of clean faces. Among spectators only two values were checked, water's binding among O on Ru and CO's barrier to burning among O on Rh (with 0.44 of a layer, against the measured 0.5), and the mean absolute error was 0.18 eV (20% of the mean size) in rev-vdW-DF2, 0.33 (37%) in r²SCAN+rVV10, 0.18 (21%) in optB88-vdW and 0.27 (30%) in RPBE. These are too few for a pass.", "A lower arrangement may exist. A fragment that is no step's reactant has seldom had such a start.", "Of 161 random states and tops on covered faces, a search twice as long from another seed found one lower by over 0.1 eV for 29 (18%), by 1.12 eV at most, and only a higher one for 25. It found one for 1 of the 2 that had none.", "In 14 random cases with no spin in the narrower cells, VASP's r²SCAN+rVV10 gave the saddles' heights over their two ends within 0.008 eV of this program's on average (1.0% of their mean size), and 0.04 eV at worst."], "outcome": "The top is a saddle that was converged on DFT's forces, with a negative curvature along its mode. DFT relaxations from its two sides gave the structures before and after it. Those could stop at 0.05 eV/Å, so either may be a shelf and no true minimum.", "top_above_the_reactants_eV": {"covered": {"rev-vdW-DF2": 0.76, "r²SCAN+rVV10": 0.79, "optB88-vdW": 0.8, "RPBE": 0.77, "range": "0.04 eV, 5% of their mean size (0.04 eV without RPBE)"}, "clean": {"rev-vdW-DF2": 1.21, "r²SCAN+rVV10": 1.24, "optB88-vdW": 1.21, "RPBE": 1.26}}, "top_above_the_free_molecule_eV": {"covered": {"rev-vdW-DF2": -1.37, "r²SCAN+rVV10": -1.58, "optB88-vdW": -1.37, "RPBE": 0.38, "range": "1.96 eV, 167% of their mean size (0.21 eV without RPBE)", "signs": "differ, but only by RPBE's"}, "clean": {"rev-vdW-DF2": -1.99, "r²SCAN+rVV10": -2.32, "optB88-vdW": -2.04, "RPBE": -0.53}}, "rise_of_the_top_from_the_clean_face_eV": {"rev-vdW-DF2": 0.62, "r²SCAN+rVV10": 0.74, "optB88-vdW": 0.67, "RPBE": 0.91, "range": "0.29 eV, 39% of their mean size (0.12 eV without RPBE)", "signs": "agree"}, "entrance": "PET-MAD pressed the molecule through the layer onto the slab and lifted it off in several ways, and DFT relaxed only the highest point of the lowest one or two, with the height of its centre held and springs that keep its bonds from stretching far, which can raise it. A point whose layer then moved by over 0.8 Å is passed over, so the easiest way in may be lower. It lay 4.8 Å from the slab, and at -0.21 eV against the free molecule in rev-vdW-DF2. So no clear barrier over the gas was seen, but the potential may hide one further in.", "rates": {"about": "By transition-state theory, at kT/h over the highest in free energy of the top and the two sides, with no tunnelling, diffusion or count of equivalent paths. Where two fragments meet, a constant is per site, and is to be multiplied by both coverages. The adsorbate's atoms vibrate harmonically on a rigid slab, with imaginary modes and those under 50 cm⁻¹ raised to that, which understates the entropy of what is loosely bound. They leave out the layer's own vibrations and the entropy of its arrangements. The products apart have no energy here, so no rise to them is counted.", "°C": [200, 300, 400], "forward": {"rev-vdW-DF2_zero_point_change_to_the_top_eV": -0.14, "rev-vdW-DF2_prefactor_over_the_top_at_300_°C_per_s": "1.7e+13", "log10_rate_constant_per_s": {"rev-vdW-DF2": [6.5, 7.7, 8.6], "r²SCAN+rVV10": [6.2, 7.5, 8.4], "optB88-vdW": [6.1, 7.4, 8.4], "RPBE": [6.4, 7.7, 8.6], "range": [0.4, 0.3, 0.2], "range_without_RPBE": [0.4, 0.3, 0.2]}}, "from_the_gas": {"about": "Of an ideal gas that is trapped at every collision, and then either leaves or takes this step, on 15 sites a nm². It assumes a free way to where the path begins, which may be a ready hole in the layer, so the real chance may be orders of magnitude lower.", "collisions_per_site_and_s_at_10_Pa": [6800.0, 6200.0, 5700.0], "log10_chance_per_collision_if_the_way_in_is_free": {"rev-vdW-DF2": [0.0, 0.0, 0.0], "r²SCAN+rVV10": [0.0, 0.0, 0.0], "optB88-vdW": [0.0, 0.0, 0.0], "RPBE": [-9.2, -8.6, -8.1], "range": [9.2, 8.6, 8.1], "range_without_RPBE": [0.0, 0.0, 0.0]}}}, "in_rev-vdW-DF2": {"apart": {"Ni(CH2CHCH2)2*": "Ni to 2 Ni and 3 Si; C to 1 Si (×3)", "H*": "H to 1 Si"}, "along_the_path": {"before": {"eV_against_the_top_on_the_structures_mesh": -0.76, "parting_C7–H8_Å": 1.13, "bonded": "Ni to 2 Ni and 3 Si; C to 1 Si (×3)"}, "top": {"eV_against_the_top_on_the_structures_mesh": 0.0, "parting_C7–H8_Å": 1.88, "bonded": "Ni to 1 Ni and 3 Si; C to 1 Si (×2); C to 1 Ni and 1 Si; H to 1 Ni"}, "after": {"eV_against_the_top_on_the_structures_mesh": -0.49, "parting_C7–H8_Å": 3.76, "bonded": "Ni to 2 Ni and 3 Si; C to 1 Si (×3); H to 1 Ni and 1 Si"}}, "at_the_top": {"bonds_to_the_slab_Å": {"Ni1–Si(s)": [2.24, 2.36, 2.4], "Ni1–Ni(s)": [2.68], "C2–Si(s)": [1.93], "C7–Si(s)": [1.9], "C7–Ni(s)": [2.12], "H8–Ni(s)": [1.51], "C15–Si(s)": [1.97]}, "own_bonds_Å": {"Ni1–C5": 2.23, "C2–C5": 1.51, "C5–C7": 1.47, "Ni1–C10": 2.11, "Ni1–C13": 2.25, "C10–C13": 1.39, "C13–C15": 1.49}, "bader_charge_e": -2.14, "bader_charges_e": {"Ni1": 0.01, "C2": -0.61, "C5": -0.12, "C7": -0.72, "C10": -0.12, "C13": -0.08, "C15": -0.57}, "work_function_eV": {"the_layer_alone": 4.2, "with_it": 3.96}, "wavenumbers_cm-1": "613i 105 130 152 154 167 176 214 231 267 298 338 358 395 405 483 508 558 603 695 707 744 788 871 891 901 924 938 1016 1053 1079 1089 1117 1176 1183 1244 1281 1369 1378 1398 1503 1802 2836 2932 2952 2975 2988 2990 3023 3059 3109", "to_the_nearest_spectators_Å": ["H17–H(l) 2.07", "H12–H(l) 2.42"], "structure_Å": "Ni1 0.00 0.00 0.79; C2 -0.03 -3.30 1.60; H3 -1.10 -3.44 1.79; H4 0.54 -3.99 2.26; C5 0.45 -1.89 1.87; H6 0.20 -1.56 2.89; C7 1.83 -1.60 1.47; H8 2.97 -3.09 1.41; H9 2.48 -1.21 2.27; C10 -0.41 1.13 2.52; H11 -0.75 0.35 3.21; H12 -1.12 1.93 2.31; C13 0.94 1.36 2.31; H14 1.67 0.68 2.76; C15 1.51 2.63 1.77; H16 0.77 3.44 1.84; H17 2.39 2.92 2.37; Ni(s) 1.20 0.94 -1.42; Si(s) -0.85 1.72 -0.59; Si(s) -1.12 -1.55 -0.38; Si(s) 2.15 -0.60 -0.11; Si(s) 0.52 -3.77 -0.20; Ni(s) 2.66 -2.83 -0.04; Si(s) 2.21 2.56 -0.06; H(l) 2.79 4.95 2.29; H(l) -3.54 1.83 2.49"}}, "notes": ["Ni(CH2CHCH2)2* is bound differently on the clean face (Ni to 2 Ni and 1 Si; C to 1 Si (×2)), so the two faces' values are of unlike states."], "run_times": ["a search for a fragment's layers with the learned potential PET-MAD (154 atoms): 4,420 s on 16 vCPUs (AMD EPYC).", "anneals by molecular dynamics, and relaxations with a learned potential, and not DFT (106 atoms): 54 s on one shared H100.", "relaxations with a learned potential, and not DFT (106 atoms): 1 s on one shared H100.", "rev-vdW-DF2 relaxation of a slab in our DFT code, 3 runs (106 atoms): 80 to 144 s each on 16 vCPUs (AMD EPYC).", "rev-vdW-DF2 single point on a slab in our DFT code, with a search for lower electronic states, 4 runs (106 to 123 atoms): 37 to 421 s each on 16 vCPUs (AMD EPYC).", "a search for a fragment's poses with the learned potential PET-MAD (107 atoms): 1,981 s on 16 vCPUs (AMD EPYC).", "a search for a step's saddles with the learned potential PET-MAD, 3 runs (107 to 123 atoms): 1,026 to 1,349 s each on 16 vCPUs (AMD EPYC, Intel Xeon).", "a search for a fragment's poses among spectators with the learned potential PET-MAD (123 atoms): 1,167 s on 16 vCPUs (AMD EPYC).", "rev-vdW-DF2 search for a saddle and its ends in our DFT code, with the learned potential PET-MAD choosing the steps, 2 runs (123 atoms): 763 to 1,046 s each on 16 vCPUs (AMD EPYC, Intel Xeon).", "r²SCAN+rVV10 single point on a slab in our DFT code, with a search for lower electronic states, 2 runs (106 to 123 atoms): 168 to 218 s each on 16 vCPUs (AMD EPYC, Intel Xeon).", "optB88-vdW single point on a slab in our DFT code, with a search for lower electronic states, 2 runs (106 to 123 atoms): 43 to 78 s each on 16 vCPUs (AMD EPYC).", "RPBE single point on a slab in our DFT code, with a search for lower electronic states, 2 runs (106 to 123 atoms): 63 to 124 s each on 16 vCPUs (AMD EPYC, Intel Xeon).", "rev-vdW-DF2 force constants of an adsorbate by finite differences in our DFT code, 3 runs (123 atoms): 488 to 950 s each on 16 vCPUs (AMD EPYC, Intel Xeon)."]}